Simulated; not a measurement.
{"series": "Knocking atoms off hydroxylated monoclinic HfO₂(001), with 7.6 bridging OH per nm², then modified (OH replaced by F: 6 in the cell, or 5.7 per nm²), along the normal", "what_changes": "the kicked atoms", "about": "These values are gathered from the members' own records, and the series may have further members that aren't given here. A pair of members is compared in the methods that have both. The methods disagree on it if two put it in opposite orders, each by more than any stated margin, and it's otherwise too close to tell if one is within that margin. Signs are counted likewise. A percentage is null where the mean size is within the margin. Agreement between methods doesn't show that they're right.", "quantities": [{"quantity": "the least kick that takes it off, in eV", "methods_and_checks": ["Molecular dynamics in r²SCAN in VASP, on few k-points, with each threshold found to within 3%. Where surfaces are compared, each has one site, chosen for its few bonds to the host, and beside a foreign atom if any is. It needn't be the easiest site. A group's atoms all get the same velocity, and the threshold for a recoil of just one of them could be quite different. A sample was searched again in other functionals. Three thresholds in r²SCAN were checked against electron-beam damage. A threshold's largest part is the energy to free an atom, which was checked by 24 elements' cohesive energies, without zero-point or spin–orbit terms. In r²SCAN those are a mean of 0.36 eV (6%) off, and the differences between elements 0.51 eV (25%), of which 94% have the right sign. The three thresholds meet the marks that were set beforehand, and those differences miss theirs, of 20%. Neither check has a surface of this sort, so it's unchecked."], "members": [{"member": "Hf from atom 97, with 6 bonds to F and O", "note": "HfF₂O leaves. Its own record lists doubts.", "r²SCAN": 20.9}, {"member": "HfF from atom 97, with 6 bonds to F, Hf and O", "note": "HfF₂O leaves. Its own record lists doubts.", "r²SCAN": 16.0}]}, {"quantity": "the frozen removal energy, in eV", "methods_and_checks": ["In VASP, on few k-points. The energy to take the kicked atoms far away with every atom frozen, theirs and the slab's, as single points on the r²SCAN structure. The slab and the free atoms are each neutral, and each the lowest that a few starting spins led to. The other methods start from r²SCAN's electronic states, and only rVV10 has long-range dispersion. Nothing relaxes, so it's more than a desorption energy. It can't be measured."], "members": [{"member": "Hf from atom 97, with 6 bonds to F and O", "note": "Its own record lists doubts.", "r²SCAN": 25.4, "r²SCAN+rVV10": 25.73, "PBEsol": 25.43, "RPBE": 22.89, "HSE06": 25.6}, {"member": "HfF from atom 97, with 6 bonds to F, Hf and O", "note": "Its own record lists doubts.", "r²SCAN": 20.67, "r²SCAN+rVV10": 21.08, "PBEsol": 20.68, "RPBE": 18.04, "HSE06": 20.48}], "agreement": {"margin": 0.1, "all methods": {"on_each_member's_sign": {"agree": 2, "disagree": 0}, "on_each_pair's_order": {"agree": 1, "disagree": 0}}, "r²SCAN+rVV10 against r²SCAN": {"on_each_member's_sign": {"agree": 2, "disagree": 0}, "on_each_pair's_order": {"agree": 1, "disagree": 0}, "mean_difference": 0.37, "mean_absolute_difference_as_percent_of_the_mean_size": 1.6, "mean_absolute_difference_in_changes_between_members_as_percent_of_their_mean_size": 1.7}, "PBEsol against r²SCAN": {"on_each_member's_sign": {"agree": 2, "disagree": 0}, "on_each_pair's_order": {"agree": 1, "disagree": 0}, "mean_difference": 0.02, "mean_absolute_difference_as_percent_of_the_mean_size": 0.1, "mean_absolute_difference_in_changes_between_members_as_percent_of_their_mean_size": 0.4}, "RPBE against r²SCAN": {"on_each_member's_sign": {"agree": 2, "disagree": 0}, "on_each_pair's_order": {"agree": 1, "disagree": 0}, "mean_difference": -2.57, "mean_absolute_difference_as_percent_of_the_mean_size": 11.2, "mean_absolute_difference_in_changes_between_members_as_percent_of_their_mean_size": 2.5}, "HSE06 against r²SCAN": {"on_each_member's_sign": {"agree": 2, "disagree": 0}, "on_each_pair's_order": {"agree": 1, "disagree": 0}, "mean_difference": 0.005, "mean_absolute_difference_as_percent_of_the_mean_size": 0.8, "mean_absolute_difference_in_changes_between_members_as_percent_of_their_mean_size": 8.2}}}]}